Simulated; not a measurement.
{"formula": "Tl2ThSnS4", "space_group": "P2/m", "property": "electric field gradients and quadrupole couplings", "method": {"name": "r²SCAN+rVV10", "program": "dft", "known_error": "In our tests on 74 crystals, 83 quadrupole couplings of various elements lay typically 10% from the measured ones, and within 25% four times in five, though small ones can be far off."}, "notes": ["The gradients are for atoms at rest. Vzz is the tensor's principal value of largest size. A coupling is the size of eQVzz/h, for the isotope's tabulated quadrupole moment Q (Stone, IAEA, INDC(NDS)-0833, 2021). A site's number counts its element's sites in the structure's order.", "Spin–orbit coupling is left out, which can move the gradients at and beside Tl, Th and Sn. In our tests it moved some heavy elements' by next to nothing, and Bi's in Bi₂Se₃ by over half.", "We haven't compared a gradient at Tl1, Tl2 and Th with measurement, so the known error doesn't cover it.", "The remaining notes are on the crystal's structure and ground state.", "Without spin–orbit coupling, a narrow gap in r²SCAN+rVV10 of a compound of Sb, Te, Hg or Tl can be too wide as well as too narrow.", "With spin–orbit coupling a gap in r²SCAN+rVV10 is usually too narrow, so it needn't be nearer the real one than the gap without."], "values": {"sites": {"Tl1": {"Vzz_1e21_V_per_m2": -6.74, "asymmetry": 0.5}, "Tl2": {"Vzz_1e21_V_per_m2": -5.38, "asymmetry": 0.68}, "Th": {"Vzz_1e21_V_per_m2": 18.6, "asymmetry": 0.61, "isotope": "229Th", "quadrupole_coupling_size_MHz": 1397, "highest_NQR_line_MHz": 395}, "Sn": {"Vzz_1e21_V_per_m2": 2.7, "asymmetry": 0.42}, "S1": {"Vzz_1e21_V_per_m2": 3.06, "asymmetry": 0.43, "Vzz_axis": "towards a neighbouring Sn", "isotope": "33S", "quadrupole_coupling_size_MHz": 5.14, "highest_NQR_line_MHz": 2.65}, "S2": {"Vzz_1e21_V_per_m2": -4.51, "asymmetry": 0.02, "Vzz_axis": "towards a neighbouring Th", "isotope": "33S", "quadrupole_coupling_size_MHz": 7.58, "highest_NQR_line_MHz": 3.79}}}, "structure": {"cell": {"a": 7.252, "b": 4.173, "c": 7.674, "beta": 107.82}, "sites": [["Tl", "1a", 0, 0, 0], ["Tl", "1e", 0.5, 0.5, 0], ["Th", "1f", 0, 0.5, 0.5], ["Sn", "1g", 0.5, 0, 0.5], ["S", "2m", 0.2261, 0, 0.7052], ["S", "2n", 0.2507, 0.5, 0.2934]], "relaxed_in": "r²SCAN+rVV10", "starting_structure": "a calculated one from the Alexandria database"}, "ground_state": {"method": "r²SCAN+rVV10", "program": "dft", "energy_above_hull_meV_per_atom": 49, "magnetic_order": "none"}, "notes_on_the_results": {"notes": ["By Löwdin's projections, S1's p orbital along the axis of Vzz holds 1.51 electrons, and the two across it 1.56 each on average; S2's p orbital along the axis of Vzz holds 1.58 electrons, and the two across it 1.52 each on average. These counts move charge from anions to cations, so they compare only between sites with like neighbours, and to about 0.03 electron. In our tests an imbalance of under 0.2 electron followed the gradient poorly."]}, "run_times": {"this_property": ["r²SCAN+rVV10 single point with electric field gradients (8 atoms, 168 k-points): 22 s on 4 vCPUs (Intel Xeon).", "r²SCAN+rVV10 single point (8 atoms, 168 k-points): 25 s on 4 vCPUs (Intel Xeon).", "Together these used 3.1 vCPU-minutes."]}}